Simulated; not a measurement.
{"formula": "BaFeN3", "space_group": "Cmcm", "property": "band gap and magnetic moments under pressure", "method": {"name": "r²SCAN, from cells of slightly less and more volume with the shape and atoms relaxed, at 0 K", "program": "dft", "known_error": "In our tests of r²SCAN on nine mostly stiff crystals without moments, the gap's dE/d ln V was on average 1.0 eV from the measured one and its dE/dP 7 meV per GPa, though a soft crystal's error per GPa can be many times that, and those tests say nothing of a magnet's slopes."}, "notes": ["The remaining notes are on the crystal's structure and ground state.", "r²SCAN can choose the wrong magnetic order, or give one to a crystal that really has none."], "caution": "Some of these results are doubtful; see the notes after them.", "values": {"gap_slope_with_pressure_meV_per_GPa": -20.5, "gap_slope_with_log_volume_eV": 1.61, "least_direct_gap_slope_with_log_volume_eV": 0.37, "log_moment_slope_with_log_volume": 1.06, "hydrostatic_bulk_modulus_GPa": 78.5}, "structure": {"cell": {"a": 4.163, "b": 12.613, "c": 5.78}, "sites": [["Ba", "4c", 0, 0.3789, 0.25], ["Fe", "4c", 0, 0.0868, 0.25], ["N", "4a", 0, 0, 0], ["N", "8g", 0.1478, 0.6785, 0.25]], "relaxed_in": "r²SCAN", "starting_structure": "a calculated one from the Alexandria database"}, "ground_state": {"method": "r²SCAN", "program": "dft", "energy_above_hull_meV_per_atom": 0, "band_gap_eV": 0.43, "magnetic_order": "antiferromagnetic"}, "notes_on_the_results": {"notes": ["With 2% less and more volume (steps of 0.02 in ln V), and the shape and atoms relaxed, in the same magnetic order, the pressure changes by +1.65 and −1.49 GPa, which is a bulk modulus of 78.5 GPa. Each 1% of volume changes a by 0.22%, b by 0.40% and c by 0.38%.", "The r²SCAN gap changes by −33 meV when squeezed and by +31 meV when stretched, so dE/d ln V is 1.61 eV and dE/dP is −20.5 meV per GPa.", "The least direct gap changes by −8 meV when squeezed and by +7 meV when stretched, so its dE/d ln V is 0.37 eV and its dE/dP is −4.8 meV per GPa.", "The integral of the spin density's size, which is 0.74 μB per atom, changes by −2.15% when squeezed and by +2.08% when stretched, so d ln m/d ln V is 1.06.", "In this method a strain lowers the structure's energy, so it is mechanically unstable, and these results are for it with its symmetry kept.", "A slope of under 1 eV in the volume is within the method's error, so even its sign is unsure.", "The remaining notes are on the crystal's structure and ground state.", "Without a U, the gap in r²SCAN of a compound with moments on an open d shell can be several times too narrow."]}, "run_times": {"this_property": ["r²SCAN relaxation in a fixed cell, 6 runs (10 atoms, 270 k-points, spin-polarised): from 19 s (2 steps) to 31 s (5 steps) on 16 vCPUs (AMD EPYC), summing to 2.4 min.", "r²SCAN single point with band energies, 3 runs (10 atoms, 270 k-points, bands at 51 k-points, spin-polarised): 15 to 18 s each on 16 vCPUs (AMD EPYC), summing to 49 s.", "Together these used 51 vCPU-minutes."]}}